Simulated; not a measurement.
{"material": "amorphous SiO₂/largely crystalline HfO₂ with an oxide layer of 50% Mg and 50% Ti", "family": "dipole layers between amorphous silica and largely crystalline hafnia", "design": {"dopant": "Mg", "codopant": "Ti", "share": 50}, "added_cations_1e14_per_cm2": {"Mg": 3.63, "Ti": 3.63}, "method": "Learned potentials made this structure. NEP89 quenched the two films, and PET-MAD relaxed them, and then, with every mass set to 25 u, melted the middle of the stack at 5000 K, held it at 3200 K for 4.5 ps, cooled it to 1400 K in 9 ps and then to 100 K, and relaxed it. r²SCAN at 500 eV (PAW, Γ point, dipole correction) then relaxed it for up to 12 steps, towards 0.12 eV/Å. Atoms tagged 0 stayed where the potentials put them, and those tagged 2 moved as one body. The undoped stacks' and crystalline oxides' values were calculated beforehand in the DFT code, with the same PAW files. A threshold shift is the vacuum step of a blank, which is the same stack with a layer of HfO₂, less this stack's.", "check_against_measurements": "This method missed its check: for six elements, differences between mean shifts were 0.32 V off, where 0.25 was allowed and predicting no change gives 0.44. That supports a large change's direction, and not its size. The other quantities are unchecked. Measured with Ti alone, in other stacks: about +0.25 V for 1 nm of its oxide (Maeng et al., Applied Physics Letters 96, 082905, 2010).", "limits": "There is no silicon channel, gate metal or fixed charge, and the layer was put at the interface by hand. The potentials have no explicit long-range electrostatics. PET-MAD's energies favour large dipoles more than r²SCAN's do, so it probably exaggerates differences between layers. The slab's free faces can set its gap. The melt's height is fixed by an assumed volume for each oxide, which the added thickness mostly repeats.", "note": "This is one small glass. Its step scatters from glass to glass by 0.6 to 1.2 V, depending on the layer, so only the mean of many is a prediction. A state's shares are as the DFT code divides it among the atoms, and another division would give other shares.", "zero_of_the_shifts": "The blank only adds HfO₂ to HfO₂, which should shift nothing, yet its vacuum step lies 0.26 ± 0.05 V from that of the stack with no layer, for an unknown cause. So the zero of these shifts is unsure by about that much, and those from the blank were mostly more negative than the measured ones. This layer's mean shift is negative from the blank and positive from the stack with no layer, so the calculation doesn't show which way it moves a threshold.", "threshold_shift_of_all_cells_V": {"mean": -0.203, "standard_error": 0.084, "cells": 128, "mean_from_the_stack_with_no_layer": 0.062}, "r2SCAN": {"vacuum_step_hafnia_less_silica_eV": -1.227, "slab_gap_eV": 3.239, "highest_filled_state_shares": {"O": 0.94, "Si": 0.01, "Hf": 0.04, "Ti": 0.0, "Mg": 0.01}, "lowest_empty_state_shares": {"O": 0.21, "Si": 0.0, "Hf": 0.04, "Ti": 0.75, "Mg": 0.0}, "threshold_shift_V": -0.413, "largest_force_left_eV_per_angstrom": 0.086, "dopants": {"Mg": {"effective_coordination_number": 3.59, "oxygen_bond_angstrom": 1.993, "share_of_its_oxygens_on_Si": 0.54, "share_of_its_oxygens_on_Hf": 0.38}, "Ti": {"effective_coordination_number": 4.66, "oxygen_bond_angstrom": 1.895, "share_of_its_oxygens_on_Si": 0.25, "share_of_its_oxygens_on_Hf": 0.8}}, "Si_O_Si_bridges": 43, "oxygens_on_one_Si": 11, "O_O_bonds": 0}, "HSE06_on_that_structure": {"vacuum_step_hafnia_less_silica_eV": -1.378, "slab_gap_eV": 4.489}, "structure_from_the_learned_potentials": {"cell_angstrom": [10.5, 10.5, 28.0], "elements": "O O Si O Si O Si O O O O Si O Si O O Si O O O O O O Si O O O O Si O O O Si Si Si O O Si O O Si O Si O O Si Si O O Si O Si Si O Si Si O O O O O O O O O O O Si O O Si Si O O Hf Hf O O O Hf Hf O O O O Hf Hf O Hf O Hf Hf O O O O O O O Hf Hf O O O O O O O O O Hf Hf O O O Hf Hf O O Hf O Hf O O O O Hf O Hf Hf O Hf Hf O O O O O Hf O Hf O O O O Ti O Mg O Mg Ti Ti O O Mg O Ti O O Mg O O O O", "tags": "00001100111011010101000000110000100001011011001110101111010001100100101011122122111212212221211121221111211112211212122221222111222112221212122111111111111111111111", "positions_angstrom": [[2.664, 7.051, 7.279], [5.564, 3.476, 7.751], [6.219, 0.589, 6.781], [2.446, 10.055, 8.691], [4.916, 6.832, 13.886], [8.178, 10.076, 10.004], [6.163, 3.412, 6.25], [1.375, 8.033, 5.246], [6.264, 0.09, 12.461], [6.64, 6.821, 9.912], [9.855, 8.453, 11.498], [8.824, 4.387, 7.068], [5.143, 6.589, 12.143], [5.157, 0.014, 11.275], [7.292, 1.156, 7.893], [0.577, 5.732, 11.167], [5.41, 6.345, 5.757], [4.045, 6.95, 9.698], [6.736, 7.254, 5.447], [0.245, 10.3, 9.903], [0.376, 8.959, 7.498], [8.032, 5.595, 7.748], [9.531, 3.603, 8.309], [0.558, 3.048, 8.331], [3.46, 4.846, 8.329], [6.916, 9.828, 6.046], [3.728, 0.668, 11.529], [5.839, 0.81, 10.003], [0.179, 8.973, 5.9], [4.008, 6.889, 5.063], [3.392, 2.081, 8.351], [5.607, 4.732, 5.433], [0.877, 4.101, 11.284], [7.649, 8.38, 6.238], [3.836, 6.4, 8.206], [9.908, 4.815, 5.928], [5.872, 1.86, 5.784], [9.516, 9.993, 10.937], [5.21, 6.528, 7.355], [1.161, 7.866, 9.731], [8.803, 2.29, 11.76], [7.77, 8.082, 7.849], [5.285, 7.359, 10.69], [9.229, 6.744, 9.66], [9.162, 8.438, 5.601], [3.307, 0.58, 7.728], [7.85, 6.804, 8.829], [9.415, 0.743, 12.011], [10.032, 3.363, 11.791], [0.934, 4.253, 5.822], [2.265, 3.7, 12.002], [4.21, 3.451, 8.615], [7.363, 0.932, 9.526], [5.2, 2.532, 13.574], [1.056, 9.28, 8.928], [6.75, 2.54, 14.073], [0.987, 2.714, 5.201], [4.378, 3.429, 10.241], [1.383, 4.032, 7.352], [1.86, 5.415, 5.189], [4.829, 0.07, 7.477], [1.17, 3.187, 9.832], [8.127, 2.168, 10.275], [2.594, 0.757, 6.274], [7.766, 3.491, 6.269], [5.922, 6.692, 15.267], [0.278, 0.039, 5.393], [2.464, 6.873, 5.659], [5.162, 8.939, 10.825], [0.528, 1.597, 7.582], [10.464, 7.164, 10.589], [1.073, 1.298, 6.052], [3.419, 7.03, 14.798], [10.137, 8.698, 17.376], [1.149, 3.334, 16.738], [2.418, 8.635, 22.517], [0.948, 8.638, 21.123], [7.671, 1.434, 17.106], [8.919, 8.646, 20.916], [2.42, 1.633, 22.516], [8.816, 8.761, 18.853], [10.148, 10.4, 19.235], [4.723, 4.959, 17.032], [1.272, 10.386, 22.937], [4.496, 5.122, 13.895], [2.419, 5.131, 22.514], [10.336, 3.384, 21.401], [5.051, 1.733, 17.416], [7.673, 5.137, 22.501], [3.717, 6.884, 22.886], [5.082, 6.886, 21.411], [3.47, 1.726, 18.736], [3.716, 10.384, 22.892], [7.605, 1.161, 14.522], [6.807, 3.431, 15.458], [7.372, 5.454, 17.798], [8.919, 1.636, 20.919], [2.184, 5.381, 16.847], [0.951, 5.134, 21.118], [5.08, 10.385, 21.413], [3.431, 5.159, 18.786], [7.604, 10.433, 19.111], [7.281, 8.426, 17.585], [2.738, 3.485, 15.288], [3.665, 8.639, 20.93], [2.213, 8.826, 16.959], [9.69, 6.799, 19.136], [10.232, 0.034, 15.575], [4.814, 3.496, 19.243], [6.194, 8.637, 21.117], [5.083, 3.385, 21.41], [0.647, 6.785, 17.281], [9.998, 3.392, 19.398], [6.197, 1.634, 21.124], [8.02, 8.881, 14.355], [10.338, 6.886, 21.399], [3.362, 8.628, 18.789], [8.97, 6.889, 22.869], [6.526, 10.384, 22.935], [7.672, 8.637, 22.502], [8.922, 5.138, 20.916], [6.055, 6.849, 17.233], [1.272, 3.386, 22.937], [8.968, 10.388, 22.879], [3.668, 1.632, 20.93], [2.33, 10.412, 19.006], [0.932, 10.432, 17.465], [2.245, 6.91, 18.904], [7.674, 1.634, 22.506], [10.334, 10.388, 21.404], [3.717, 3.381, 22.886], [6.15, 10.389, 17.638], [8.801, 1.658, 18.864], [6.197, 5.137, 21.116], [6.527, 3.389, 22.932], [1.275, 6.883, 22.932], [4.882, 6.795, 19.126], [8.967, 3.387, 22.872], [3.788, 9.07, 15.396], [3.668, 5.132, 20.93], [6.284, 3.406, 17.404], [0.95, 1.637, 21.121], [6.528, 6.888, 22.93], [2.295, 3.463, 18.638], [5.599, 10.231, 15.642], [6.629, 9.837, 14.094], [10.224, 4.892, 17.448], [2.897, 2.16, 10.711], [10.229, 1.761, 17.434], [9.704, 8.625, 15.231], [3.549, 5.116, 15.491], [8.972, 4.888, 18.84], [4.846, 10.365, 19.228], [0.184, 7.013, 15.482], [4.36, 4.103, 12.185], [7.72, 2.933, 12.79], [9.204, 1.503, 15.677], [10.275, 2.869, 15.251], [2.211, 1.528, 17.048], [3.598, 1.819, 14.489], [4.737, 8.608, 17.283], [7.633, 3.331, 18.885], [5.089, 8.525, 13.806], [2.925, 0.073, 14.692]]}, "structure_after_r2SCAN": {"cell_angstrom": [10.5, 10.5, 28.0], "elements": "O O Si O Si O Si O O O O Si O Si O O Si O O O O O O Si O O O O Si O O O Si Si Si O O Si O O Si O Si O O Si Si O O Si O Si Si O Si Si O O O O O O O O O O O Si O O Si Si O O Hf Hf O O O Hf Hf O O O O Hf Hf O Hf O Hf Hf O O O O O O O Hf Hf O O O O O O O O O Hf Hf O O O Hf Hf O O Hf O Hf O O O O Hf O Hf Hf O Hf Hf O O O O O Hf O Hf O O O O Ti O Mg O Mg Ti Ti O O Mg O Ti O O Mg O O O O", "tags": "00001100111011010101000000110000100001011011001110101111010001100100101011122122111212212221211121221111211112211212122221222111222112221212122111111111111111111111", "positions_angstrom": [[2.664, 7.051, 7.279], [5.564, 3.476, 7.751], [6.219, 0.589, 6.781], [2.446, 10.055, 8.691], [4.889, 6.695, 13.698], [8.152, 10.045, 10.011], [6.163, 3.412, 6.25], [1.375, 8.033, 5.246], [6.2, 0.056, 12.312], [6.645, 6.781, 9.865], [9.864, 8.445, 11.502], [8.824, 4.387, 7.068], [5.173, 6.484, 12.016], [5.097, -0.026, 11.136], [7.292, 1.156, 7.893], [0.586, 5.716, 11.154], [5.41, 6.345, 5.757], [4.012, 6.943, 9.687], [6.736, 7.254, 5.447], [0.222, 10.292, 9.883], [0.376, 8.959, 7.498], [8.032, 5.595, 7.748], [9.531, 3.603, 8.309], [0.558, 3.048, 8.331], [3.46, 4.846, 8.329], [6.916, 9.828, 6.046], [3.659, 0.602, 11.406], [5.808, 0.813, 9.923], [0.179, 8.973, 5.9], [4.008, 6.889, 5.063], [3.392, 2.081, 8.351], [5.607, 4.732, 5.433], [0.871, 4.084, 11.277], [7.649, 8.38, 6.238], [3.836, 6.4, 8.206], [9.908, 4.815, 5.928], [5.872, 1.86, 5.784], [9.505, 9.975, 10.925], [5.21, 6.528, 7.355], [1.168, 7.864, 9.729], [8.796, 2.272, 11.699], [7.77, 8.082, 7.849], [5.294, 7.324, 10.615], [9.247, 6.753, 9.651], [9.162, 8.438, 5.601], [3.307, 0.58, 7.728], [7.874, 6.802, 8.816], [9.406, 0.736, 11.986], [10.01, 3.354, 11.751], [0.934, 4.253, 5.822], [2.253, 3.641, 11.978], [4.21, 3.451, 8.615], [7.355, 0.901, 9.506], [5.1, 2.392, 13.355], [1.056, 9.276, 8.927], [6.639, 2.417, 13.878], [0.987, 2.714, 5.201], [4.376, 3.386, 10.221], [1.383, 4.032, 7.352], [1.86, 5.415, 5.189], [4.829, 0.07, 7.477], [1.166, 3.17, 9.825], [8.137, 2.141, 10.215], [2.594, 0.757, 6.274], [7.766, 3.491, 6.269], [5.935, 6.596, 15.003], [0.278, 0.039, 5.393], [2.464, 6.873, 5.659], [5.166, 8.904, 10.701], [0.528, 1.597, 7.582], [10.478, 7.158, 10.592], [1.073, 1.298, 6.052], [3.357, 6.859, 14.544], [9.971, 8.513, 17.012], [0.984, 3.158, 16.419], [2.238, 8.449, 22.172], [0.768, 8.452, 20.778], [7.506, 1.248, 16.815], [8.738, 8.46, 20.571], [2.24, 1.447, 22.171], [8.67, 8.581, 18.509], [9.994, 10.215, 18.883], [4.561, 4.818, 16.721], [1.092, 10.2, 22.592], [4.502, 4.981, 13.734], [2.239, 4.945, 22.169], [10.156, 3.198, 21.056], [4.882, 1.558, 17.117], [7.493, 4.951, 22.156], [3.537, 6.698, 22.541], [4.902, 6.7, 21.066], [3.291, 1.537, 18.399], [3.536, 10.198, 22.546], [7.465, 1.026, 14.297], [6.675, 3.309, 15.244], [7.214, 5.298, 17.536], [8.739, 1.45, 20.574], [2.015, 5.196, 16.527], [0.771, 4.948, 20.773], [4.9, 10.199, 21.068], [3.243, 4.992, 18.456], [7.456, 10.25, 18.81], [7.116, 8.259, 17.291], [2.597, 3.283, 14.986], [3.484, 8.453, 20.585], [2.051, 8.633, 16.63], [9.54, 6.622, 18.799], [10.111, -0.135, 15.24], [4.646, 3.33, 18.908], [6.014, 8.45, 20.772], [4.903, 3.198, 21.065], [0.482, 6.61, 16.916], [9.855, 3.215, 19.043], [6.016, 1.448, 20.779], [7.91, 8.746, 14.067], [10.158, 6.7, 21.054], [3.195, 8.438, 18.463], [8.789, 6.703, 22.524], [6.346, 10.197, 22.59], [7.491, 8.451, 22.157], [8.742, 4.951, 20.57], [5.905, 6.68, 16.954], [1.092, 3.2, 22.592], [8.788, 10.202, 22.534], [3.488, 1.446, 20.585], [2.164, 10.225, 18.67], [0.778, 10.245, 17.126], [2.062, 6.73, 18.564], [7.494, 1.448, 22.161], [10.154, 10.202, 21.058], [3.536, 3.195, 22.541], [5.998, 10.212, 17.353], [8.647, 1.476, 18.526], [6.016, 4.951, 20.771], [6.347, 3.203, 22.586], [1.095, 6.697, 22.587], [4.696, 6.621, 18.814], [8.787, 3.201, 22.527], [3.622, 8.918, 15.103], [3.488, 4.945, 20.585], [6.1, 3.236, 17.159], [0.77, 1.45, 20.776], [6.348, 6.701, 22.585], [2.134, 3.284, 18.303], [5.413, 10.118, 15.373], [6.491, 9.686, 13.878], [10.046, 4.726, 17.08], [2.848, 2.123, 10.627], [10.086, 1.59, 17.103], [9.636, 8.462, 14.825], [3.375, 4.918, 15.189], [8.817, 4.719, 18.509], [4.674, 10.181, 18.906], [0.109, 6.847, 15.1], [4.374, 3.959, 12.09], [7.654, 2.895, 12.672], [9.084, 1.328, 15.366], [10.15, 2.688, 14.913], [2.051, 1.345, 16.714], [3.463, 1.62, 14.169], [4.579, 8.429, 16.972], [7.484, 3.155, 18.585], [4.983, 8.403, 13.572], [2.744, -0.112, 14.372]]}, "run_times": ["melt and quench of 2 cells with the learned potential PET-MAD, 64 runs (164 atoms): 3,174 to 5,339 s each on 4 vCPUs (AMD EPYC, Intel Xeon).", "r²SCAN relaxation, 128 runs (164 atoms): 105 to 850 s each on 16 vCPUs (AMD EPYC, Intel Xeon).", "HSE06 single point, 4 runs (164 atoms): 424 to 1,184 s each on 16 vCPUs (AMD EPYC, Intel Xeon)."]}